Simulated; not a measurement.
{"formula": "YMgCu2Ga2", "space_group": "P-3m1", "property": "relaxed structure and formation energy", "method": {"name": "r²SCAN", "program": "dft", "known_error": "On alloys and other crystals with few anions or none in our tests, it missed measured formation enthalpies by 0.05 eV per atom and volumes by 1.5% on average. Its competing phases and elements may have used any of our builds. Put on one zero, their energies agreed within 0.13 meV per atom in nine of ten, but about one magnetic run in fifty ended in another state."}, "notes": ["A learned potential took the relaxation's first steps, and DFT finished it. No distortion of lower symmetry was looked for, except any that an order of spins or orbitals brings, so the crystal may be unstable against one.", "The hull is built from a list of measured and predicted phases of these elements, in the same method. Most of those were relaxed by a learned potential and then loosely by DFT, which in a few left the potential's cell as it was.", "In our tests the cohesive energies of 22 transition metals missed by 0.4 eV per atom on average, and a compound carries its elements' errors in proportion.", "The states at the Fermi level are averaged over about 0.1 eV.", "The formation energy is relative to hcp Y (ferromagnetic in r²SCAN, unlike the real metal; the moments lower that metal by about 40 meV per Y atom), hcp Mg, fcc Cu and α-Ga.", "Our list of phases has no other structure of this formula, so none was compared."], "structure": {"cell": {"a": 4.213, "c": 6.773}, "sites": [["Y", "1a", 0, 0, 0], ["Mg", "1b", 0, 0, 0.5], ["Cu", "2d", "1/3", "2/3", 0.3051], ["Ga", "2d", "1/3", "2/3", 0.7195]], "relaxed_in": "r²SCAN", "before_relaxation": {"source": "a calculated one from the Alexandria database", "space_group": "P-3m1", "cell": {"a": 4.252, "c": 6.828}, "sites": [["Y", "1a", 0, 0, 0], ["Mg", "1b", 0, 0, 0.5], ["Cu", "2d", "1/3", "2/3", 0.3], ["Ga", "2d", "1/3", "2/3", 0.7235]]}}, "values": {"formation_energy_eV_per_atom": -0.423, "energy_above_hull_meV_per_atom": 34, "cohesive_energy_eV_per_atom": 3.64, "band_gap_eV": 0.0, "states_at_fermi_level_per_eV_per_atom": 0.46, "unenhanced_sommerfeld_coefficient_mJ_per_K2_per_mol_of_atoms": 1.08, "density_g_per_cm3": 6.06, "volume_Å3_per_atom": 17.35, "magnetic_order": "none", "dimensions_of_bonding": 3, "is_polar": false, "nearest_neighbours_Å": {"Cu–Ga": 2.44, "Mg–Cu": 2.77, "Y–Ga": 3.09}, "neighbours": {"Y": "6 Ga at 3.09 Å, 6 Cu at 3.19 Å and 2 Mg at 3.39 Å", "Mg": "6 Cu at 2.77 Å, 6 Ga at 2.85 Å and 2 Y at 3.39 Å", "Cu": "4 Ga (3 at 2.44 and 1 at 2.81 Å), 3 Mg at 2.77 Å and 3 Y at 3.19 Å", "Ga": "4 Cu (3 at 2.44 and 1 at 2.81 Å), 3 Mg at 2.85 Å and 3 Y at 3.09 Å"}, "shortest_distances_of_other_pairs_Å": {"Cu–Cu": 3.59, "Ga–Ga": 3.84}, "lowest_mixture_of_other_formulas": [{"formula": "Mg2Cu3Ga", "space_group": "P6_3/mmc", "share_of_atoms": 0.5, "formation_energy_eV_per_atom": -0.238, "structure_is_from": "Alexandria"}, {"formula": "YGa2", "space_group": "P6/mmm", "share_of_atoms": 0.25, "formation_energy_eV_per_atom": -0.773, "structure_is_from": "the Materials Project"}, {"formula": "YCuGa", "space_group": "Pnma", "share_of_atoms": 0.25, "formation_energy_eV_per_atom": -0.58, "structure_is_from": "Alexandria"}], "energy_above_that_mixture_meV_per_atom": 34}, "notes_on_the_results": {"notes": ["No lower state came from starting with parallel or opposed spins."]}, "run_times": {"relaxation_and_ground_state": ["The learned potential PET-MAD, first guess at the structure, which DFT may not use (6 atoms): 11 s on 4 vCPUs (AMD EPYC).", "r²SCAN single point, 9 runs: from 5 s (6 atoms, 450 k-points, light settings) to 14 s (12 atoms, 225 k-points, spin-polarised, light settings) on 4 vCPUs (AMD EPYC), summing to 92 s.", "r²SCAN single point, 2 runs (12 atoms, 288 k-points, spin-polarised, light settings): 14 to 18 s each on 16 vCPUs (AMD EPYC).", "r²SCAN relaxation (6 atoms, 450 k-points, 5 steps): 14 s on 4 vCPUs (AMD EPYC).", "r²SCAN relaxation (6 atoms, 972 k-points, 6 steps): 11 s on 16 vCPUs (AMD EPYC).", "r²SCAN single point with band energies (6 atoms, 450 k-points, bands at 231 k-points): 13 s on 4 vCPUs (AMD EPYC).", "Together these used 20 vCPU-minutes."]}}